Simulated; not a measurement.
{"conductor": "WSi2 (C11b)", "fault": "W-rich antiphase boundary on (0 0 1), with the vector 1/3[0 0 -1]", "series": ["Planar faults in WSi2 (C11b)", "The transition-metal-rich antiphase boundary on (0 0 1), with the vector 1/3[0 0 -1], in C11b conductors"], "method_of_the_energies": "Plane-wave PAW DFT in our DFT code, at 0 K, without vibrations or spin–orbit coupling. The periodic cell has 38 atoms, and two faults about 25 Å apart, which an inversion makes alike. r²SCAN relaxed its atoms (to 0.015 eV/Å, on a coarser mesh, and without the program's test for saddles) and its third vector. The energies are single points on a mesh of 578 k-points in the whole zone, in a single layer along the normal, with a Gaussian smearing of 0.15 eV extrapolated to none, and with the search for lower electronic states on. Those in PBEsol and RPBE are on r²SCAN's structures, scaled evenly to each method's own bulk volume. The plane waves fade out smoothly around 450 eV in r²SCAN, 450 eV in PBEsol and 450 eV in RPBE. The fault's energy is the excess over the perfect crystal, on the same k-points in the plane, so that much of their error cancels. This fault is off the crystal's composition, so its energy depends on the chemical potential of Si. It's given at that of elemental Si, the highest possible, at which the compound needn't be stable. It falls by 3.11 J/m² for each eV by which that potential is lower.", "method_of_the_resistance": "Landauer transmission at zero bias between two semi-infinite perfect crystals, from plane-wave PAW DFT in our DFT code, in r²SCAN, PBEsol, LAK (the meta-GGA of Lebeda, Aschebrock and Kümmel) and PBEsol+SOC (with spin–orbit coupling), all on one structure. The junction's potential comes from a slab of 58 atoms, with about 25 Å or more of each crystal, k-points that span 38 Å or more, a Gaussian smearing of 0.1 eV and no search for lower electronic states. The program then solved that slab again with Fermi–Dirac occupations at 300 K, on k-points that it chose for an error of 2% in the resistance (2116 inequivalent ones in r²SCAN, where the table of runs counts the first run's). Each crystal's potential comes from a bulk run of its own. The plane waves fade out smoothly around 330 eV in r²SCAN, 330 eV in PBEsol, 570 eV in LAK and 330 eV in PBEsol+SOC. The conductance per area, G, is averaged over the electrons' energies at 300 K, with the atoms at rest, and is summed over 1,113 inequivalent k-points in r²SCAN, which the program refined. With G₁ and G₂ the perfect crystals' ballistic conductances, the specific resistance is 1/G − (1/G₁ + 1/G₂)/2, a formula that takes the arriving electrons' directions to be randomised. 1 fΩ m² is 10⁻¹⁵ Ω m². The junction is one fault of the periodic cell, cut midway to the next on each side, and not relaxed again.", "structure_found_by": "The crystal above a plane was moved by the vector, which has a part along the normal, so that atomic layers are missing or doubled there. The plane's place was chosen to leave it W-rich. r²SCAN relaxed that from a shaken start, in its smallest repeat. So it's the sharp fault, with no search for a wider or rebuilt one.", "tests": "For four faults in Cu, Ru and NiAl, a cell about 1.5 times as long, on finer meshes, changed the energy by under 1% and the resistance by under 3%. On 15 ordered grain boundaries in 11 conductors, 25 Å of each crystal in the slab changed the resistance by at most 0.5%. As a second code, SIESTA with TBtrans repeated 21 of our smaller general boundaries and faults in PBEsol, on the same structures and by the same formula. Of those, 9 had guests, and all were drawn at random. Our DFT code's whole resistance differed from SIESTA's by a median 0.9%, and by at most 19%.", "lab_check": "We found no usable measurement of the resistance of a boundary or fault in such a compound. On elemental metals' clean boundaries this method missed its lab check, as in earlier studies, since real polycrystals resisted up to several times as much. These energies haven't been compared with measurements.", "geometry": {"r²SCAN_lattice_constants_A": [3.212, 3.212, 7.804], "further_slide_as_it_relaxed_A": 0.0, "Si_atoms_beyond_the_formula's_per_nm2": -19.4}, "doubts": ["Some of these results are doubtful; see the notes after them."], "energy_at_the_chemical_potential_of_elemental_Si_J_m2": {"r²SCAN": 1.471, "PBEsol": 2.056, "RPBE": 1.346}, "resistance": {"r²SCAN": {"specific_resistance_fOhm_m2": 13.7, "conductance_per_fOhm_m2": 0.04749, "perfect_crystal's_ballistic_conductance_per_fOhm_m2": 0.136, "percent_of_channels_reflected": 65.1, "program's_estimate_of_the_k_sum's_error_in_the_conductance_percent": 1.4}, "PBEsol": {"specific_resistance_fOhm_m2": 14.5, "conductance_per_fOhm_m2": 0.04732, "perfect_crystal's_ballistic_conductance_per_fOhm_m2": 0.151, "percent_of_channels_reflected": 68.6, "program's_estimate_of_the_k_sum's_error_in_the_conductance_percent": 1.4}, "LAK": {"specific_resistance_fOhm_m2": 13.8, "conductance_per_fOhm_m2": 0.04617, "perfect_crystal's_ballistic_conductance_per_fOhm_m2": 0.127, "percent_of_channels_reflected": 63.6, "program's_estimate_of_the_k_sum's_error_in_the_conductance_percent": 1.3}, "PBEsol+SOC": {"specific_resistance_fOhm_m2": 16.3, "conductance_per_fOhm_m2": 0.04323, "perfect_crystal's_ballistic_conductance_per_fOhm_m2": 0.147, "percent_of_channels_reflected": 70.6, "program's_estimate_of_the_k_sum's_error_in_the_conductance_percent": 1.4}}, "its_range_across_methods_as_percent_of_their_mean": 17.9, "resistivity_that_one_such_fault_across_a_line_every_10_nm_would_add_uOhm_cm": {"r²SCAN": 137, "PBEsol": 145, "LAK": 138, "PBEsol+SOC": 163}, "copper_by_the_same_methods": {"of": "the mean of six asymmetric high-angle grain boundaries", "specific_resistance_fOhm_m2": {"r²SCAN": 0.185, "PBEsol": 0.184, "LAK": 0.19}, "this_one's_over_that": {"r²SCAN": 74, "PBEsol": 79, "LAK": 73}}, "the_fault": {"about": "In r²SCAN, against the perfect crystal with as many atoms, so that the excess volume and the changes in pairs include the change of composition. An atom is disturbed if its dozen or so nearest neighbours lie, as a root mean square, over 0.26 Å from their places on either side, where one of the wrong element counts as missing.", "repeat's_area_A2": 10.3, "excess_volume_A3_per_A2": 0.35, "disturbed_atoms_per_nm2": 38.8, "thickness_of_their_layer_A": 4.1, "change_in_pairs_within_2.92_A_per_nm2": {"Si–Si": -25.9, "Si–W": -12.9, "W–W": 38.8}, "shortest_distances_A": {"Si–Si": {"here": 2.58, "in_the_bulk": 2.58}, "Si–W": {"here": 2.57, "in_the_bulk": 2.61}, "W–W": {"here": 2.84, "in_the_bulk": 3.21}}, "roomiest_hole's_distance_to_its_atoms_A": {"here": 1.82, "in_the_bulk": 1.74}}, "structure": {"repeat_in_the_plane_A": [[3.2116, 0.0, 0.0], [0.0, 3.2116, 0.0]], "lower_crystal": {"fills_the_heights_below_A": -0.644, "vectors_A": [[0.0, 3.2116, 0.0], [-3.2116, 0.0, 0.0], [1.6058, -1.6058, 3.9019]], "atoms_A": [["W", 0.0, 0.0, 0.0], ["Si", 0.0, 0.0, 2.613], ["Si", 0.0, 0.0, 5.191]]}, "atoms_between_A": [["W", 0.0, 0.0, 0.0], ["Si", 1.606, 1.606, 1.289], ["Si", 0.0, 0.0, 2.614], ["W", 1.606, 1.605, 3.902], ["Si", 0.0, -0.001, 5.193], ["Si", 1.605, 1.605, 6.522], ["W", 0.0, -0.001, 7.805], ["Si", 1.606, 1.605, 9.106], ["Si", 0.0, 0.0, 10.468], ["W", 1.606, 1.605, 11.682], ["W", -0.001, 0.0, 13.379], ["Si", 1.605, 1.605, 14.593], ["Si", 0.0, -0.001, 15.955], ["W", 1.605, 1.605, 17.256], ["Si", 0.0, 0.0, 18.539], ["Si", 1.605, 1.605, 19.868], ["W", 0.0, 0.0, 21.158], ["Si", 1.606, 1.606, 22.446], ["Si", 0.0, 0.0, 23.772], ["W", 1.606, 1.606, 25.06]], "upper_crystal": {"fills_the_heights_above_A": 25.705, "vectors_A": [[0.0, 3.2116, 0.0], [-3.2116, 0.0, 0.0], [1.6058, -1.6058, 3.9019]], "atoms_A": [["W", 1.606, 1.606, 25.06], ["Si", 1.606, 1.606, 27.673], ["Si", 1.606, 1.606, 30.251]]}}, "notes_on_the_results": {"doubts": ["In r²SCAN, PBEsol, LAK and PBEsol+SOC: a crystal has few channels. "]}, "run_times": ["r²SCAN relaxation of the bulk, in our DFT code (3 atoms): 50 s on 16 vCPUs (AMD EPYC).", "r²SCAN relaxation of the faulted cell, in our DFT code (38 atoms): 125 s on 16 vCPUs (Intel Xeon).", "r²SCAN single points of the grains' perfect crystals, in our DFT code, 2 runs (3 atoms): 22 to 197 s each on 16 vCPUs (Intel Xeon, Intel Xeon 6975P-C).", "r²SCAN single point of the bicrystal, in our DFT code (38 atoms): 550 s on 16 vCPUs (Intel Xeon 6975P-C).", "PBEsol relaxation of the bulk, in our DFT code, 2 runs (2 to 3 atoms): 7 to 18 s each on one H200.", "PBEsol single point of the bicrystal, in our DFT code (38 atoms): 283 s on 16 vCPUs (Intel Xeon 6975P-C).", "PBEsol single points of the grains' perfect crystals, in our DFT code (3 atoms): 98 s on 16 vCPUs (Intel Xeon 6975P-C).", "RPBE relaxation of the bulk, in our DFT code, 2 runs (2 to 3 atoms): 6 to 15 s each on one H200.", "RPBE single point of the bicrystal, in our DFT code (38 atoms): 483 s on 16 vCPUs (Intel Xeon 6975P-C).", "RPBE single points of the grains' perfect crystals, in our DFT code (3 atoms): 164 s on 16 vCPUs (AMD EPYC 9755).", "r²SCAN relaxation of the bulk, in our DFT code (2 atoms): 6 s on one H200.", "r²SCAN single point of elemental Si, in our DFT code (2 atoms): 7 s on one H100.", "PBEsol single point of elemental Si, in our DFT code (2 atoms): 8 s on one H200.", "RPBE single point of elemental Si, in our DFT code (2 atoms): 7 s on one H200.", "r²SCAN transmission in our DFT code (58 atoms): 27,509 s on 32 vCPUs (Intel Xeon).", "PBEsol transmission in our DFT code (58 atoms): 11,767 s on 32 vCPUs (AMD EPYC).", "transmission in our DFT code, with no result as it passed its time limit: 36,004 s on 32 vCPUs (Intel Xeon).", "LAK transmission in our DFT code (58 atoms): 951 s on one H100.", "PBEsol+SOC transmission in our DFT code (58 atoms): 2,940 s on one H100."]}